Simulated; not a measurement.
{"series": "Loss of OH2 from In(OH2)Z3 as a neutral molecule, in the gas", "what_changes": "the ligand Z, which stays", "about": "These values are gathered from the members' own records, and the series may have further members that aren't given here. A pair of members is compared in the methods that have both. The methods disagree on it if two put it in opposite orders, each by more than any stated margin, and it's otherwise too close to tell if one is within that margin. Signs are counted likewise. A percentage is null where the mean size is within the margin. Agreement between methods doesn't show that they're right.", "quantities": [{"quantity": "the reaction's enthalpy at 298 K, in kJ/mol", "methods_and_checks": ["Single points, in Gaussian bases, on PBE0-D3(BJ) structures, with shared vibrational and spin–orbit terms. CCSD(T) is in a triple-zeta basis, with MP2's correction to quadruple zeta. A member may never have been made. The check that follows covers only the members that are marked as within it. On 25 measured binding enthalpies of neutral ligands (mostly CO on transition metals, and amines and ethers on group 13), ωB97M-V is off by a mean of 13 kJ/mol (12%), and misses the marks that were set beforehand."], "members": [{"member": "InH3(OH2) (Z = H)", "note": "It's within the check.", "ωB97M-V": 44.2, "PBE0-D3(BJ)": 42.2, "r²SCAN-D4": 47.9, "ωB97M(2)": 44.6, "CCSD(T)": 42.5}, {"member": "InMe3(OH2) (Z = Me)", "note": "It's within the check.", "ωB97M-V": 38.3, "PBE0-D3(BJ)": 34.6, "r²SCAN-D4": 40.3, "ωB97M(2)": 37.9, "CCSD(T)": 36.9}, {"member": "InF3(OH2) (Z = F)", "note": "It's within the check.", "ωB97M-V": 95.7, "PBE0-D3(BJ)": 91.8, "r²SCAN-D4": 97.9, "ωB97M(2)": 95.5, "CCSD(T)": 95.0}, {"member": "InCl3(OH2) (Z = Cl)", "note": "It's within the check.", "ωB97M-V": 79.6, "PBE0-D3(BJ)": 75.3, "r²SCAN-D4": 81.3, "ωB97M(2)": 79.3, "CCSD(T)": 76.6}, {"member": "InBr3(OH2) (Z = Br)", "note": "It's within the check.", "ωB97M-V": 72.8, "PBE0-D3(BJ)": 68.2, "r²SCAN-D4": 73.5, "ωB97M(2)": 72.4, "CCSD(T)": 70.0}], "agreement": {"margin": 4.0, "all methods": {"on_each_member's_sign": {"agree": 5, "disagree": 0}, "on_each_pair's_order": {"agree": 10, "disagree": 0}}, "PBE0-D3(BJ) against ωB97M-V": {"on_each_member's_sign": {"agree": 5, "disagree": 0}, "on_each_pair's_order": {"agree": 10, "disagree": 0}, "mean_difference": -3.7, "mean_absolute_difference_as_percent_of_the_mean_size": 5.6, "mean_absolute_difference_in_changes_between_members_as_percent_of_their_mean_size": 3.9}, "r²SCAN-D4 against ωB97M-V": {"on_each_member's_sign": {"agree": 5, "disagree": 0}, "on_each_pair's_order": {"agree": 10, "disagree": 0}, "mean_difference": 2.06, "mean_absolute_difference_as_percent_of_the_mean_size": 3.1, "mean_absolute_difference_in_changes_between_members_as_percent_of_their_mean_size": 4.3}, "ωB97M(2) against ωB97M-V": {"on_each_member's_sign": {"agree": 5, "disagree": 0}, "on_each_pair's_order": {"agree": 10, "disagree": 0}, "mean_difference": -0.18, "mean_absolute_difference_as_percent_of_the_mean_size": 0.5, "mean_absolute_difference_in_changes_between_members_as_percent_of_their_mean_size": 1.2}, "CCSD(T) against ωB97M-V": {"on_each_member's_sign": {"agree": 5, "disagree": 0}, "on_each_pair's_order": {"agree": 10, "disagree": 0}, "mean_difference": -1.92, "mean_absolute_difference_as_percent_of_the_mean_size": 2.9, "mean_absolute_difference_in_changes_between_members_as_percent_of_their_mean_size": 4.0}}}, {"quantity": "the length of the bond that breaks, in Å", "methods_and_checks": ["Relaxed in PBE0-D3(BJ), in the DFT code. On 33 measured gas-phase bond lengths, PBE0-D3(BJ) is off by a mean of 0.009 Å (0.5%), and passes the marks that were set beforehand."], "members": [{"member": "InH3(OH2) (Z = H)", "PBE0-D3(BJ)": 2.441}, {"member": "InMe3(OH2) (Z = Me)", "PBE0-D3(BJ)": 2.491}, {"member": "InF3(OH2) (Z = F)", "PBE0-D3(BJ)": 2.261}, {"member": "InCl3(OH2) (Z = Cl)", "PBE0-D3(BJ)": 2.297}, {"member": "InBr3(OH2) (Z = Br)", "PBE0-D3(BJ)": 2.314}]}]}